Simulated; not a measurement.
{"formula": "CaCo4Sn4Ge2", "space_group": "I-42m", "property": "Mössbauer parameters", "of": {"nucleus": "119Sn"}, "method": {"name": "r²SCAN", "program": "dft", "known_error": "In our tests its isomer shifts missed 27 measured ones by 0.12 mm/s on average, and its splittings were typically a quarter off, and too large for tin(II)."}, "notes": ["The parameters are for atoms at rest. Velocities are for the γ ray of 23.87 keV. The splitting has the sign of eQVzz, for the excited level's tabulated quadrupole moment Q of −132 mb (Stone, IAEA, INDC(NDS)-0833, 2021).", "The hyperfine field rests on the calculated magnetic order, leaves out its orbital and dipolar parts, and isn't given as a value. At Sb in Pd₂MnSb it was 15% too large (Phys. Rev. C 13, OSTI 7362589).", "The isomer shift is against CaSnO₃ or SnO₂, from the density at the nucleus by a straight line that is fitted to the measured shifts of 27 sites. How well it ranks similar crystals hasn't been tested.", "Spin–orbit coupling is left out, which can move the gradients at and beside Sn. In our tests it moved some heavy elements' by next to nothing, and Bi's in Bi₂Se₃ by over half.", "The gradients are those of the magnetic state, whose order, uneven filling of the orbitals or slight distortion can give a site a gradient or an asymmetry that the structure's symmetry forbids.", "The remaining notes are on the crystal's structure and ground state.", "r²SCAN puts the magnetic metals Cr, Fe and Co too low in energy beside many of their compounds, so one that has been made can seem unstable, most of all where that element is among its competing phases. r²SCAN puts grey tin, the reference for Sn, about 0.1 eV per atom too far below white tin, the metal (against the real difference in Mehl et al., arXiv:2010.07168). So a metal's formation energy can be about 0.1 eV too high for each Sn atom, as our fit to measured intermetallics also finds, with a wide scatter. That changes its energy above the hull only where elemental Sn is a competing phase."], "caution": "The crystal's structure or ground state is in some doubt; see the notes after the results.", "values": {"sites": {"Sn": {"isomer_shift_mm_per_s": 1.96, "quadrupole_splitting_mm_per_s": 2.11, "Vzz_1e21_V_per_m2": -25.3, "asymmetry": 0.21, "Vzz_axis": "towards a neighbouring Co", "contact_hyperfine_field_T": null}}}, "structure": {"cell": {"a": 6.377, "c": 9.416}, "sites": [["Ca", "2a", 0, 0, 0], ["Co", "8i", 0.1766, 0.1766, 0.4293], ["Sn", "8i", 0.1781, 0.1781, 0.7051], ["Ge", "4c", 0, 0.5, 0]], "relaxed_in": "r²SCAN", "starting_structure": "a calculated one from the Open Quantum Materials Database"}, "ground_state": {"method": "r²SCAN", "program": "dft", "energy_above_hull_meV_per_atom": 66, "magnetic_order": "ferromagnetic", "kind_of_order_is_decided_in_this_method": false}, "notes_on_the_results": {"notes": ["At Sn the calculation gives a contact hyperfine field of −1.1 T, counted as positive along the crystal's net spin moment.", "By Löwdin's projections, Sn's valence shell holds 1.45 s and 2.68 p electrons, of which the p orbital along the axis of Vzz holds 1.06 electrons, and the two across it 0.81 each on average. These counts move charge from anions to cations, so they compare only between sites with like neighbours, and to about 0.03 electron. In our tests such counts followed large changes of a gradient, but not always those of about 10%. In a few test crystals an s electron was worth about +3.6 mm/s of shift, and a p electron −0.4.", "The remaining notes are on the crystal's structure and ground state.", "The magnetic order is undecided, since the lowest states are too close to rank with confidence. DFT often gives a metal weak moments that the real one lacks, so this one's may not be real."]}, "run_times": {"this_property": ["r²SCAN single point with electric field gradients, 2 runs (11 atoms, spin-polarised): 70 s (8×8×8 k-mesh) and 96 s (10×10×10 k-mesh) on 16 vCPUs (AMD EPYC).", "r²SCAN single point (11 atoms, 8×8×8 k-mesh, spin-polarised): 47 s on 16 vCPUs (AMD EPYC).", "Together these used 57 vCPU-minutes."]}}